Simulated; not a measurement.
{"formula": "Sc4NiGa", "space_group": "P2_1/m", "property": "plasma frequency and Fermi velocity", "method": {"name": "r²SCAN", "program": "The DFT code and BoltzTraP2 26.3.1", "known_error": "In our tests on 28 metals, its plasma frequencies missed the measured ones by 13% in the median and were mostly too high, most of all in the magnets Fe and FeSn, at 1.7 and 2.6 times the measured."}, "notes": ["BoltzTraP2 interpolated the bands from 268 irreducible k-points. The sums over the Fermi surface are at 300 K, without spin–orbit coupling. The plasma frequency is Drude's, unscreened. All electrons are taken to have one mean free path λ, which isn't calculated. Correlations that make electrons heavier are left out."], "values": {"plasma_frequency_eV": 1.93, "rms_fermi_velocity_1e5_m_per_s": 1.91, "resistivity_times_mean_free_path_1e-16_ohm_m2": 27.6, "lowest_plasma_frequency_eV": 1.76, "highest_plasma_frequency_eV": 2.05, "resistivity_times_mean_free_path_along_best_axis_1e-16_ohm_m2": 22.8, "resistivity_times_mean_free_path_along_worst_axis_1e-16_ohm_m2": 33.7}, "structure": {"cell": {"a": 4.75, "b": 6.331, "c": 7.895, "beta": 97.13}, "sites": [["Sc", "2e", 0.1716, 0.25, 0.0652], ["Sc", "2e", 0.7739, 0.25, 0.6069], ["Sc", "4f", 0.3125, 0.5077, 0.76], ["Ni", "2e", 0.6813, 0.25, 0.9296], ["Ga", "2e", 0.2336, 0.25, 0.4195]], "relaxed_in": "r²SCAN", "starting_structure": "a calculated one from the Alexandria database"}, "ground_state": {"method": "r²SCAN", "program": "dft", "energy_above_hull_meV_per_atom": 77, "magnetic_order": "none"}, "notes_on_the_results": {"notes": ["The plasma frequency is 2.05 eV at 8° from a, 1.97 along b and 1.76 at 8° from the normal to the ab plane, with a root mean square of 1.93. On their own k-mesh, these sums have 0.77 states per eV and atom at the Fermi level.", "The resistivity times λ is 22.8 × 10⁻¹⁶ Ω m² at 7° from a, 28.5 along b and 33.7 at 7° from the normal to the ab plane, with a harmonic mean of 27.6."]}, "run_times": {"this_property": ["r²SCAN single point with band energies, 3 runs (12 atoms, 200 k-points): from 16 s (bands at 103 k-points) to 25 s (bands at 320 k-points) on 16 vCPUs (AMD EPYC), summing to 59 s.", "BoltzTraP2, band interpolation and Boltzmann transport, 2 runs (12 atoms): 3 s (7 bands, 103 irreducible k-points) and 4 s (8 bands, 268 irreducible k-points) on 4 vCPUs (AMD EPYC).", "Together these used 16 vCPU-minutes."]}}